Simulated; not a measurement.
{"formula": "MgAuZn4", "space_group": "Cmcm", "property": "Mössbauer parameters", "of": {"nucleus": "197Au"}, "method": {"name": "r²SCAN", "program": "dft", "known_error": "Those of linear gold(I) were 11 to 38% too small, and those of square-planar gold(III) up to 1.9 mm/s off, most of all where the measured one is near zero."}, "notes": ["Spin–orbit coupling is left out, which can move the gradients at and beside Au. In our tests it moved some heavy elements' by next to nothing, and Bi's in Bi₂Se₃ by over half.", "The line was fitted to shifts from −1.47 to +2.45 mm/s, so one outside that range may be further off."], "structure": {"cell": {"a": 3.097, "b": 15.333, "c": 8.173}, "sites": [["Mg", "4c", 0, 0.3975, 0.25], ["Au", "4c", 0, 0.7489, 0.25], ["Zn", "4a", 0, 0, 0], ["Zn", "4c", 0, 0.574, 0.25], ["Zn", "8f", 0, 0.1682, 0.0307]], "relaxed_in": "r²SCAN", "starting_structure": "a calculated one from the Alexandria database"}, "values": {"sites": {"Au": {"isomer_shift_mm_per_s": null, "quadrupole_splitting_mm_per_s": 1.56, "Vzz_1e21_V_per_m2": 14.7, "asymmetry": 0.15, "Vzz_axis": "along a"}}}, "ground_state": {"method": "r²SCAN", "program": "dft", "energy_above_hull_meV_per_atom": 68, "magnetic_order": "none"}, "notes_on_the_results": {"notes": ["The parameters are for atoms at rest. Velocities are for the γ ray of 77.3 keV. The splitting has the sign of eQVzz, for the ground level's tabulated quadrupole moment Q of +547 mb (Stone, IAEA, INDC(NDS)-0833, 2021).", "At Au the isomer shift comes out as +3.94 mm/s.", "By Löwdin's projections in the DFT code, Au's d orbitals hold 9.79 electrons, and dxy + dx²−y² − (dxz + dyz)/2 − dz² is −0.03, with z along the axis of Vzz. These counts move charge from anions to cations, so they compare only between sites with like neighbours, and to about 0.03 electron. A positive imbalance makes Vzz more positive, but uneven p orbitals, which aren't counted, often outweigh it.", "The isomer shift is against a source in Pt, from the density at the nucleus by a straight line that is fitted to the measured shifts of 12 sites. It misses those by nearly a fifth of their range, so the shift isn't given as a value."]}, "run_times": {"this_property": ["r²SCAN single point with electric field gradients (12 atoms, 1,000 k-points): 1.9 min on 4 vCPUs (Intel Xeon).", "r²SCAN single point with electric field gradients on a coarser k-mesh as a check (12 atoms, 540 k-points): 51 s on 4 vCPUs (Intel Xeon).", "r²SCAN single point (12 atoms, 540 k-points): 18 s on 16 vCPUs (Intel Xeon).", "Together these used 16 vCPU-minutes."]}}